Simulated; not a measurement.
{"formula": "C13H15ClN2O6", "space_group": "P2_1", "property": "orbital make-up of the electronic states", "method": {"name": "r²SCAN+rVV10, with Löwdin's projections of the states", "program": "our DFT code", "known_error": "In our tests on 61 crystals, our DFT code and VASP agreed within 0.05 eV on a centre and 1 point on a share nine times in ten, but another choice of orbitals often changes a share by 10 to 60% of itself, and typically moves a centre by 0.1 eV, or by 0.3 for an early metal's d and 0.7 for a metal's p."}, "notes": ["Our DFT code projects the states on free atoms' orbitals, made orthogonal by Löwdin's method, and our own script averages over energy, so counts and shares are approximate.", "A shell's centre is the mean energy of the middle 80% of its filled states, over all its element's atoms, and its marks are the means around their 10% and 90% points. Its count includes its share of the bonds, so a formally empty shell has one too.", "What a shell has below the lowest energy that is counted, as in the 2s bands of N, O and F, is left out, so its count can be short.", "Energies are from the valence-band top, and states are counted down to −12 eV. A shell may have gaps between its marks, so its centre is a mean and needn't be a level. Weight in a distant band can pull a mark far out, and the centre too.", "The shares of the highest filled and the lowest empty state are means over any states that are degenerate with them. Those within 0.3 eV can differ, since a flatter band nearby can outweigh that state.", "The rest of the states lies in shells that aren't named, such as most elements' outer s, or in no orbital, as between the atoms.", "The remaining notes are on the crystal's structure and ground state.", "In a crystal of molecules, the gap in r²SCAN+rVV10 was typically 35 to 45% narrower than by G₀W₀ in our tests."], "caution": "The crystal's structure or ground state is in some doubt; see the notes after the results.", "structure": {"cell": {"a": 5.069, "b": 10.542, "c": 13.022, "beta": 92.07}, "sites": [["C", "2a", 0.0385, -0.0048, 0.0631], ["C", "2a", 0.0667, 0.9556, 0.9633], ["C", "2a", 0.0704, 0.4472, 0.2236], ["C", "2a", 0.098, 0.5004, 0.1175], ["C", "2a", 0.1687, 0, 0.7215], ["C", "2a", 0.1581, 0.5826, 0.9115], ["C", "2a", 0.2328, 0.9147, 0.6308], ["C", "2a", 0.2573, 0.3418, 0.6424], ["C", "2a", 0.3258, 0.2067, 0.6681], ["C", "2a", 0.2895, 0.5878, 0.0953], ["C", "2a", 0.3224, 0.6267, 0.994], ["C", "2a", 0.4014, 0.7077, 0.5924], ["C", "2a", 0.3022, 0.1953, 0.4022], ["H", "2a", 0.0585, 0.3523, 0.6087], ["H", "2a", 0.0655, 0.6609, 0.3179], ["H", "2a", 0.0494, 0.3445, 0.2177], ["H", "2a", 0.2185, 0.887, 0.9472], ["H", "2a", 0.3029, 0.6211, 0.6161], ["H", "2a", 0.2683, 0.3973, 0.7134], ["H", "2a", 0.2479, 0.4667, 0.2708], ["H", "2a", 0.2105, 0.2844, 0.4244], ["H", "2a", 0.3409, 0.9951, 0.7742], ["H", "2a", 0.3284, 0.6779, 0.8129], ["H", "2a", 0.4022, 0.3795, 0.5906], ["H", "2a", 0.3256, 0.7351, 0.5163], ["H", "2a", 0.2414, 0.1211, 0.4547], ["H", "2a", 0.4167, 0.6279, 0.1551], ["H", "2a", 0.231, 0.1701, 0.3247], ["O", "2a", 0.2017, 0.9422, 0.5412], ["O", "2a", 0.1795, 0.6171, 0.8144], ["O", "2a", 0.3247, 0.8037, 0.6663], ["O", "2a", 0.3132, 0.2427, 0.9542], ["O", "2a", 0.4339, 0.2479, 0.1155], ["O", "2a", 0.5566, 0.1678, 0.6717], ["N", "2a", 0.124, 0.1299, 0.6911], ["N", "2a", 0.4627, 0.2104, 0.025], ["Cl", "2a", 0.237, 0.9331, 0.1612]], "relaxed_in": "r²SCAN+rVV10", "starting_structure": "a measured one from the Crystallography Open Database"}, "values": {"filled_shells": {"C 2p": {"electrons_per_atom": 2.6, "centre_eV": -4.82, "lower_mark_eV": -8.9, "upper_mark_eV": -1.5}, "H 1s": {"electrons_per_atom": 0.7, "centre_eV": -5.07, "lower_mark_eV": -9.7, "upper_mark_eV": -2.4}, "O 2p": {"electrons_per_atom": 4.5, "centre_eV": -3.73, "lower_mark_eV": -8.3, "upper_mark_eV": -0.7}, "N 2p": {"electrons_per_atom": 2.8, "centre_eV": -6.09, "lower_mark_eV": -9.4, "upper_mark_eV": -0.5}, "Cl 3p": {"electrons_per_atom": 5.0, "centre_eV": -2.99, "lower_mark_eV": -6.2, "upper_mark_eV": -1.1}}, "shares_within_0.3_eV_of_the_valence_band_top_percent": {"C 2p": 49, "O 2p": 33, "Cl 3p": 8, "N 2p": 6, "H 1s": 1, "the rest": 2}, "shares_within_0.3_eV_of_the_conduction_band_bottom_percent": {"O 2p": 43, "C 2p": 28, "N 2p": 26, "the rest": 3}, "shares_of_the_highest_filled_state_percent": {"C 2p": 63, "O 2p": 21, "Cl 3p": 13, "H 1s": 1, "the rest": 1}, "shares_of_the_lowest_empty_state_percent": {"O 2p": 40, "C 2p": 33, "N 2p": 23, "the rest": 4}}, "ground_state": {"method": "r²SCAN+rVV10", "program": "our DFT code", "energy_above_hull_meV_per_atom": 309, "magnetic_order": "none"}, "notes_on_the_results": {"notes": ["The remaining notes are on the crystal's structure and ground state.", "The crystal's relaxation moved far from the starting structure."]}, "run_times": {"this_property": ["Our DFT code, r²SCAN+rVV10 single point with density of states (74 atoms, 45 k-points, 330-point k-mesh for the density of states): 5.4 min on 16 vCPUs (Intel Xeon)."]}}